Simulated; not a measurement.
{"formula": "BaIn2Br6", "space_group": "R3", "property": "band gap", "method": {"name": "HSE06, without phonons or spin–orbit coupling, but for the values that name the coupling", "program": "dft", "known_error": "In our tests on 31 oxides and halides of Zn, Cd, Ga, In, Ge, Sn or Sb, HSE06's gap was nearly always narrower than the measured one, by 0.55 eV on average."}, "notes": ["HSE06's band edges were sought on its k-mesh, at points where the ground state's bands lie at or near their edges, and where its own levels pointed to a narrower gap. So a place that symmetry doesn't fix is usually taken from those bands, and is only rough.", "Coordinates of k are in the reciprocal axes of the conventional cell."], "caution": "The crystal's structure or ground state is in some doubt; see the notes after the results.", "structure": {"cell": {"a": 7.506, "c": 17.55}, "sites": [["Ba", "3a", 0, 0, 0], ["In", "3a", 0, 0, 0.2636], ["In", "3a", 0, 0, 0.5108], ["Br", "9b", 0.0039, 0.5701, 1.0163], ["Br", "9b", 0.1055, 0.3353, 0.8446]], "relaxed_in": "r²SCAN+rVV10", "starting_structure": "a calculated one from the Alexandria database"}, "values": {"band_gap_eV": 2.86, "gap_type": "indirect", "valence_top_at": "zone-boundary point k = (0, 0, 1.5)", "conduction_bottom_at": "Γ", "least_direct_gap_eV": 3.53, "least_direct_gap_at": "near k = (0.04, 0.08, 0.06)", "band_gap_with_spin_orbit_eV": 2.86}, "ground_state": {"method": "r²SCAN+rVV10", "program": "dft", "energy_above_hull_meV_per_atom": 21, "band_gap_eV": 2.34, "magnetic_order": "none"}, "notes_on_the_results": {"notes": ["Spin–orbit coupling doesn't change the gap in r²SCAN on this structure, and so is taken not to change HSE06's.", "The remaining notes are on the crystal's structure and ground state.", "The crystal's relaxation moved far from the starting structure."]}, "run_times": {"this_property": ["HSE06 single point with band energies (9 atoms, 50 k-points, bands at 3 k-points): 27 s on 16 vCPUs (Intel Xeon).", "r²SCAN single point, 2 runs (9 atoms): 6 s (50 k-points) and 16 s (5×5×5 k-mesh) on 4 vCPUs (Intel Xeon).", "r²SCAN single point with band energies, 4 runs (9 atoms, 50 k-points): from 12 s (bands at 6 k-points) to 18 s (bands at 41 k-points) on 4 vCPUs (Intel Xeon), summing to 58 s.", "r²SCAN+SOC single point with band energies (9 atoms, 50 k-points, with a search for the band edges over many further k-points): 31 s on 16 vCPUs (Intel Xeon).", "Together these used 21 vCPU-minutes.", "Of these, the runs added for a study of the band edges with spin–orbit coupling (methods run: r²SCAN, r²SCAN+SOC) used 14 vCPU-minutes.", "A calculation may also rest on runs that weren't added for it."]}}